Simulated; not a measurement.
{"formula": "Sr2InNbO6", "space_group": "P2_1/c", "property": "the electronic and static permittivities, Born charges and optical vibrations at Γ", "method": {"name": "the dielectric response, starting from the crystal as relaxed in revPBE", "program": "our DFT code", "run_in": "revPBE", "as_run": ["Our DFT code calculated the response to a field and the vibrations at Γ by perturbation theory in revPBE, for the relaxed crystal. The k-mesh may be coarse for the vibrations. It wasn't refined further, since a small error in their forces would change the static permittivity by under 4%."], "by_quantity": ["birefringence: revPBE, of the electrons alone, at long wavelengths; in size", "refractive index: revPBE, of the electrons alone, at long wavelengths"], "in_general": "Perturbation theory gives the electronic permittivity and, except in most magnets, the Born charges. Where it can't take the ground state's functional, another stands in. Harmonic vibrations give the ions' part. Against measurements, r²SCAN's electronic permittivity was typically 5% off (HSE06's 2%), at worst 31% high or 66% low, and the top frequency 3%. Across 120 crystals, r²SCAN's static permittivity was typically 4% off below 20, and 21% above. Our DFT code gives the electrons' response and force constants. A repeat uses VASP. Our own scripts take slopes where runs give only forces or Berry phases, impose symmetry and sum rules, find the modes, and apply Gonze and Lee's formulas."}, "notes": ["Our DFT code calculated the response to a field and the vibrations at Γ by perturbation theory in revPBE, for the relaxed crystal. The k-mesh may be coarse for the vibrations. It wasn't refined further, since a small error in their forces would change the static permittivity by under 4%."], "values": {"electronic_permittivity": 4.74, "static_permittivity": 32.7, "refractive_index": 2.177, "birefringence": 0.01, "lowest_optical_vibration_at_Γ_in_cm⁻¹": 85, "highest_vibration_at_Γ_without_the_longitudinal_shift_in_cm⁻¹": 731, "highest_vibration_at_Γ_with_the_longitudinal_shift_in_cm⁻¹": 731}, "structure": {"cell": {"a": 5.811, "b": 5.869, "c": 10.093, "beta": 125.26}, "sites": [["Sr", "4e", 0.2426, 0.0326, 0.7494], ["In", "2a", 0, 0, 0], ["Nb", "2d", 0.5, 0, 0.5], ["O", "4e", 0.1902, 0.2037, 0.4637], ["O", "4e", 0.2583, 0.7264, 0.4603], ["O", "4e", 0.3339, 0.0187, 0.2618]], "relaxed_in": "revPBE", "starting_structure": "a measured one from the Crystallography Open Database"}, "notes_on_the_results": {"notes": ["Electronic permittivity ε∞, with the ions held: 4.74 along b, and from 4.71 to 4.76 in the plane of a and c, with a mean of 4.74. Well below the gap and above the vibrations, the mean gives a refractive index of 2.177, and the birefringence is 0.010.", "Born charges in e, as means over directions: Sr +2.53, In +4.18, Nb +6.77, O1 −2.66 (principal values −4.32, −1.86 and −1.80), O2 −2.67 (principal values −4.39, −1.83 and −1.80), O3 −2.67 (principal values −4.35, −1.93 and −1.73).", "Static permittivity, with the ions free and the cell held: 33.7 along b, and from 29.5 to 35.0 in the plane of a and c, with a mean of 32.7. Of the 28.0 that the ions add to the mean, 3.89 comes from the vibration at 185 cm⁻¹ (kinetic energy 49% O and 47% In), 3.40 from that at 175 cm⁻¹ (49% O, 35% In and 12% Nb) and 3.17 from that at 182 cm⁻¹ (50% In and 43% O). The lowest vibration that adds 0.1 or more is at 88 cm⁻¹ (84% Sr), and adds 0.63. The polar vibrations' mean frequency, weighted by what each adds and taken over inverse squares, is 158 cm⁻¹.", "Optical vibrations at Γ, without the longitudinal shift, run from 85 to 731 cm⁻¹, and number 57. The lowest one's kinetic energy is 69% Sr, 11% O and 10% Nb, and the highest one's 100% O. With the field that a long polar wave brings, the polar vibrations reach 673 cm⁻¹ at most, so the highest frequency is still the 731 of one that isn't polar."]}, "run_times": {"this_calculation": ["Our DFT code, revPBE DFPT Γ-point phonons, permittivity and Born charges with their ground state (20 atoms, 36 k-points, further k-points of its own for the field's response): 30 s on 16 vCPUs (AMD EPYC)."]}}